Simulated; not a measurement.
{"material": "amorphous SiO₂/largely crystalline HfO₂ with an oxide layer of 75% Sr and 25% La", "family": "dipole layers between amorphous silica and largely crystalline hafnia", "design": {"dopant": "La", "codopant": "Sr", "share": 75}, "added_cations_1e14_per_cm2": {"La": 1.81, "Sr": 5.44}, "method": "Learned potentials made this structure. NEP89 quenched the two films, and PET-MAD relaxed them, and then, with every mass set to 25 u, melted the middle of the stack at 5000 K, held it at 3200 K for 4.5 ps, cooled it to 1400 K in 9 ps and then to 100 K, and relaxed it. r²SCAN at 500 eV (PAW, Γ point, dipole correction) then relaxed it for up to 12 steps, towards 0.12 eV/Å. Atoms tagged 0 stayed where the potentials put them, and those tagged 2 moved as one body. The undoped stacks' and crystalline oxides' values were calculated beforehand in the DFT code, with the same PAW files. A threshold shift is the vacuum step of a blank, which is the same stack with a layer of HfO₂, less this stack's.", "check_against_measurements": "This method missed its check: for six elements, differences between mean shifts were 0.32 V off, where 0.25 was allowed and predicting no change gives 0.44. That supports a large change's direction, and not its size. The other quantities are unchecked. Measured with Sr alone, in other stacks: the most negative of five caps of unknown dose (Kirsch et al., Applied Physics Letters, 2008), whose shifts were 0.25 to 0.6 V in size (Sivasubramani et al., VLSI Symposium 2007).", "limits": "There is no silicon channel, gate metal or fixed charge, and the layer was put at the interface by hand. The potentials have no explicit long-range electrostatics. PET-MAD's energies favour large dipoles more than r²SCAN's do, so it probably exaggerates differences between layers. The slab's free faces can set its gap. The melt's height is fixed by an assumed volume for each oxide, which the added thickness mostly repeats.", "note": "This is one small glass. Its step scatters from glass to glass by 0.6 to 1.2 V, depending on the layer, so only the mean of many is a prediction. A state's shares are as the DFT code divides it among the atoms, and another division would give other shares.", "zero_of_the_shifts": "The blank only adds HfO₂ to HfO₂, which should shift nothing, yet its vacuum step lies 0.26 ± 0.05 V from that of the stack with no layer, for an unknown cause. So the zero of these shifts is unsure by about that much, and those from the blank were mostly more negative than the measured ones.", "threshold_shift_of_all_cells_V": {"mean": -1.017, "standard_error": 0.077, "cells": 128, "mean_from_the_stack_with_no_layer": -0.752}, "r2SCAN": {"vacuum_step_hafnia_less_silica_eV": -1.046, "slab_gap_eV": 4.374, "highest_filled_state_shares": {"Si": 0.03, "O": 0.94, "Hf": 0.02, "La": 0.0, "Sr": 0.01}, "lowest_empty_state_shares": {"Si": 0.0, "O": 0.4, "Hf": 0.51, "La": 0.07, "Sr": 0.01}, "threshold_shift_V": -0.327, "largest_force_left_eV_per_angstrom": 0.093, "dopants": {"La": {"effective_coordination_number": 4.89, "oxygen_bond_angstrom": 2.417, "share_of_its_oxygens_on_Si": 0.45, "share_of_its_oxygens_on_Hf": 0.55}, "Sr": {"effective_coordination_number": 5.78, "oxygen_bond_angstrom": 2.574, "share_of_its_oxygens_on_Si": 0.45, "share_of_its_oxygens_on_Hf": 0.58}}, "Si_O_Si_bridges": 44, "oxygens_on_one_Si": 9, "O_O_bonds": 0}, "structure_from_the_learned_potentials": {"cell_angstrom": [10.5, 10.5, 29.0], "elements": "Si Si Si O Si O Si O O O O Si Si Si Si O O Si O Si Si O O Si O Si O O Si O O Si O Si O Si Si O Si Si Si O O O O O O O O Si O O O O Si O O O O O O O O O O O O O O O O O O Hf Hf O O O O O O O O O Hf O O O O O O O O Hf O O O Hf O Hf O O Hf O Hf Hf Hf O O O Hf O O Hf Hf O O Hf O O Hf Hf O O O Hf Hf O O Hf Hf O Hf O O O O Hf Hf O O Hf O O O La Sr Sr O O Sr O Sr O La Sr O O Sr O O", "tags": "10111100011101110101110110100110100001000111000001010100100100000101011121111211211122212221211122121122112222222211222211212111121121211212122111111111111111111", "positions_angstrom": [[3.325, 7.06, 11.345], [4.583, 10.281, 6.154], [6.124, 7.665, 10.949], [7.462, 2.877, 13.98], [8.508, 9.677, 10.649], [8.276, 3.892, 10.104], [7.96, 3.932, 8.54], [3.571, 0.845, 5.396], [2.392, 4.998, 7.658], [3.447, 3.804, 10.863], [5.785, 6.828, 9.642], [9.403, 9.936, 13.52], [2.43, 1.911, 5.913], [3.472, 1.076, 11.552], [4.913, 3.212, 10.458], [3.081, 0.794, 9.979], [4.439, 0.126, 7.757], [3.081, 4.342, 12.395], [9.932, 1.533, 7.412], [7.636, 5.134, 11.039], [8.82, 3.551, 13.471], [1.989, 7.646, 12.029], [4.771, 2.489, 8.935], [0.823, 1.764, 13.24], [6.062, 4.287, 10.952], [3.667, 1.329, 8.559], [3.09, 6.564, 9.802], [2.744, 3.464, 5.485], [8.448, 7.494, 6.711], [7.037, 8.954, 10.54], [9.934, 2.542, 12.824], [3.612, 7.319, 6.441], [3.84, 5.832, 12.321], [7.721, 10.218, 5.972], [0.664, 5.128, 5.792], [2.115, 6.365, 8.49], [6.062, 6.389, 8.18], [4.938, 1.92, 11.489], [2.249, 4.91, 6.033], [8.604, 1.15, 8.266], [9.87, 1.815, 5.808], [4.646, 8.056, 11.478], [8.45, 10.145, 12.206], [8.634, 6.281, 10.19], [9.361, 3.34, 5.471], [0.924, 1.578, 5.344], [7.606, 2.42, 8.081], [9.434, 7.773, 7.989], [8.337, 8.736, 5.67], [9.732, 7.217, 9.46], [4.711, 6.505, 7.319], [3.944, 10.409, 12.495], [7.852, 10.403, 7.585], [9.706, 8.576, 10.417], [9.651, 4.77, 6.215], [9.295, 4.494, 7.787], [0.657, 6.466, 9.271], [6.132, 10.405, 5.627], [3.072, 6.178, 5.385], [8.478, 4.803, 12.45], [4.128, 8.732, 5.855], [7.008, 7.414, 7.405], [8.808, 6.131, 5.88], [6.715, 4.896, 8.169], [2.352, 7.602, 7.451], [2.098, 1.774, 12.207], [8.712, 0.802, 5.229], [1.197, 2.022, 14.77], [2.51, 1.845, 7.54], [8.778, 0.537, 9.779], [6.848, 6.522, 11.875], [1.519, 4.623, 12.58], [8.77, 1.69, 23.698], [2.843, 6.301, 16.074], [10.094, 0.048, 19.204], [4.546, 5.196, 16.084], [7.67, 9.781, 18.676], [8.74, 3.441, 21.743], [7.873, 5.824, 16.382], [2.519, 2.812, 18.662], [1.085, 8.676, 23.771], [4.833, 8.64, 20.157], [9.935, 10.395, 17.293], [10.296, 5.212, 20.088], [4.894, 5.178, 22.227], [8.774, 8.682, 23.707], [8.737, 10.429, 21.751], [6.385, 9.116, 15.766], [6.014, 3.431, 21.931], [3.524, 1.682, 23.709], [8.743, 6.94, 21.742], [1.545, 0.218, 19.098], [0.77, 6.934, 21.942], [4.172, 3.32, 19.545], [0.91, 6.488, 15.178], [7.419, 4.911, 19.111], [3.526, 8.673, 23.698], [7.484, 6.931, 23.324], [10.077, 1.999, 19.896], [10.15, 5.186, 22.229], [1.49, 4.722, 16.915], [3.223, 7.583, 17.515], [7.478, 3.436, 23.324], [3.491, 6.912, 21.749], [3.312, 10.145, 19.655], [6.47, 0.835, 18.737], [10.15, 8.681, 22.24], [3.484, 10.435, 21.753], [3.485, 3.422, 21.744], [3.524, 5.169, 23.704], [10.151, 1.684, 22.236], [1.083, 1.684, 23.766], [1.081, 5.184, 23.761], [7.482, 10.433, 23.332], [10.003, 5.437, 16.385], [9.767, 3.847, 17.75], [0.762, 3.434, 21.945], [2.235, 10.429, 23.341], [6.335, 8.679, 23.755], [0.763, 10.431, 21.958], [8.366, 3.199, 19.478], [3.884, 6.965, 19.433], [6.329, 5.182, 23.753], [10.195, 6.974, 17.781], [8.771, 5.19, 23.694], [1.005, 4.045, 18.794], [6.27, 5.19, 17.483], [7.744, 2.054, 17.813], [5.29, 3.332, 17.95], [2.234, 6.926, 23.334], [0.656, 7.068, 19.539], [4.62, 10.299, 18.071], [4.893, 1.683, 22.233], [3.956, 0.153, 15.355], [6.331, 1.689, 23.756], [4.72, 5.194, 20.111], [5.625, 6.884, 18.212], [4.902, 8.677, 22.231], [4.545, 9.107, 16.345], [6.009, 10.432, 21.947], [4.605, 1.43, 20.07], [2.234, 3.43, 23.332], [6.016, 6.928, 21.933], [9.601, 4.349, 14.686], [0.329, 0.161, 13.166], [8.52, 8.805, 16.373], [7.397, 7.55, 19.788], [9.449, 1.95, 16.047], [7.163, 1.835, 20.248], [3.854, 3.65, 13.638], [2.361, 9.358, 13.783], [10.022, 8.67, 20.087], [3.265, 2.602, 15.852], [2.199, 5.66, 19.277], [0.181, 6.357, 12.928], [6.112, 0.637, 13.602], [8.562, 0.108, 14.719], [9.701, 8.411, 13.942], [5.784, 5.138, 13.804], [2.28, 8.293, 19.796], [3.669, 7.758, 15.0]]}, "structure_after_r2SCAN": {"cell_angstrom": [10.5, 10.5, 29.0], "elements": "Si Si Si O Si O Si O O O O Si Si Si Si O O Si O Si Si O O Si O Si O O Si O O Si O Si O Si Si O Si Si Si O O O O O O O O Si O O O O Si O O O O O O O O O O O O O O O O O O Hf Hf O O O O O O O O O Hf O O O O O O O O Hf O O O Hf O Hf O O Hf O Hf Hf Hf O O O Hf O O Hf Hf O O Hf O O Hf Hf O O O Hf Hf O O Hf Hf O Hf O O O O Hf Hf O O Hf O O O La Sr Sr O O Sr O Sr O La Sr O O Sr O O", "tags": "10111100011101110101110110100110100001000111000001010100100100000101011121111211211122212221211122121122112222222211222211212111121121211212122111111111111111111", "positions_angstrom": [[3.341, 7.106, 11.333], [4.583, 10.281, 6.154], [6.14, 7.663, 10.929], [7.519, 2.926, 13.999], [8.516, 9.663, 10.626], [8.29, 3.891, 10.099], [7.96, 3.932, 8.54], [3.571, 0.845, 5.396], [2.392, 4.998, 7.658], [3.475, 3.84, 10.814], [5.787, 6.793, 9.649], [9.446, 9.942, 13.458], [2.43, 1.911, 5.913], [3.476, 1.062, 11.53], [4.927, 3.208, 10.451], [3.098, 0.758, 9.96], [4.439, 0.126, 7.757], [3.068, 4.373, 12.33], [9.932, 1.533, 7.412], [7.664, 5.139, 11.026], [8.879, 3.574, 13.458], [2.018, 7.712, 12.02], [4.771, 2.489, 8.935], [0.859, 1.738, 13.152], [6.088, 4.27, 10.964], [3.667, 1.329, 8.559], [3.089, 6.593, 9.795], [2.744, 3.464, 5.485], [8.448, 7.494, 6.711], [7.057, 8.933, 10.476], [9.959, 2.529, 12.811], [3.612, 7.319, 6.441], [3.834, 5.859, 12.291], [7.721, 10.218, 5.972], [0.664, 5.128, 5.792], [2.115, 6.365, 8.49], [6.062, 6.389, 8.18], [4.93, 1.919, 11.48], [2.249, 4.91, 6.033], [8.604, 1.15, 8.266], [9.87, 1.815, 5.808], [4.672, 8.085, 11.447], [8.426, 10.105, 12.19], [8.65, 6.277, 10.172], [9.361, 3.34, 5.471], [0.924, 1.578, 5.344], [7.606, 2.42, 8.081], [9.434, 7.773, 7.989], [8.337, 8.736, 5.67], [9.744, 7.218, 9.453], [4.711, 6.505, 7.319], [3.913, 10.41, 12.501], [7.852, 10.403, 7.585], [9.726, 8.57, 10.416], [9.651, 4.77, 6.215], [9.295, 4.494, 7.787], [0.658, 6.456, 9.263], [6.132, 10.405, 5.627], [3.072, 6.178, 5.385], [8.509, 4.81, 12.433], [4.128, 8.732, 5.855], [7.008, 7.414, 7.405], [8.808, 6.131, 5.88], [6.715, 4.896, 8.169], [2.352, 7.602, 7.451], [2.105, 1.81, 12.105], [8.712, 0.802, 5.229], [1.301, 1.909, 14.678], [2.51, 1.845, 7.54], [8.79, 0.53, 9.774], [6.875, 6.528, 11.855], [1.499, 4.637, 12.446], [9.112, 1.675, 23.583], [3.083, 6.305, 15.957], [10.388, 0.011, 19.07], [4.818, 5.269, 15.957], [8.003, 9.71, 18.603], [9.081, 3.425, 21.628], [8.185, 5.952, 16.352], [2.791, 2.777, 18.567], [1.427, 8.661, 23.656], [5.157, 8.631, 20.045], [10.215, 10.356, 17.162], [10.611, 5.19, 19.984], [5.236, 5.163, 22.112], [9.115, 8.667, 23.592], [9.079, 10.414, 21.636], [6.553, 9.088, 15.619], [6.356, 3.416, 21.816], [3.866, 1.667, 23.594], [9.084, 6.925, 21.627], [1.842, 0.155, 18.972], [1.111, 6.919, 21.827], [4.46, 3.318, 19.413], [1.104, 6.488, 15.076], [7.692, 4.851, 18.969], [3.867, 8.658, 23.583], [7.825, 6.916, 23.209], [10.391, 1.977, 19.756], [10.491, 5.171, 22.114], [1.771, 4.689, 16.788], [3.508, 7.548, 17.416], [7.82, 3.42, 23.209], [3.832, 6.896, 21.634], [3.615, 10.128, 19.559], [6.77, 0.747, 18.716], [10.492, 8.666, 22.125], [3.826, 10.42, 21.638], [3.827, 3.407, 21.629], [3.865, 5.154, 23.589], [10.492, 1.668, 22.121], [1.425, 1.669, 23.651], [1.422, 5.169, 23.646], [7.823, 10.418, 23.217], [10.267, 5.436, 16.299], [10.038, 3.82, 17.648], [1.104, 3.418, 21.83], [2.576, 10.414, 23.226], [6.676, 8.664, 23.64], [1.105, 10.416, 21.843], [8.651, 3.154, 19.383], [4.207, 6.944, 19.342], [6.67, 5.167, 23.638], [10.516, 6.94, 17.71], [9.112, 5.175, 23.579], [1.291, 4.026, 18.679], [6.545, 5.209, 17.336], [7.969, 1.987, 17.747], [5.526, 3.391, 17.797], [2.575, 6.91, 23.219], [0.991, 7.049, 19.444], [4.914, 10.268, 17.981], [5.235, 1.668, 22.118], [4.143, 0.177, 15.311], [6.673, 1.673, 23.642], [5.047, 5.178, 20.009], [5.924, 6.875, 18.107], [5.243, 8.662, 22.116], [4.743, 9.102, 16.254], [6.351, 10.417, 21.832], [4.93, 1.434, 19.945], [2.576, 3.414, 23.217], [6.357, 6.913, 21.818], [9.724, 4.356, 14.633], [0.353, 0.147, 13.015], [8.7, 8.766, 16.298], [7.771, 7.432, 19.654], [9.623, 1.931, 15.974], [7.488, 1.778, 20.193], [3.807, 3.677, 13.59], [2.359, 9.397, 13.861], [10.36, 8.651, 19.976], [3.354, 2.578, 15.794], [2.521, 5.623, 19.158], [0.22, 6.399, 12.852], [6.14, 0.596, 13.608], [8.671, 0.134, 14.68], [9.769, 8.428, 13.912], [5.836, 5.036, 13.668], [2.612, 8.272, 19.701], [3.814, 7.805, 14.899]]}, "run_times": ["melt and quench of 2 cells with the learned potential PET-MAD, 64 runs (161 atoms): 2,054 to 5,359 s each on 4 vCPUs (AMD EPYC, Intel Xeon).", "r²SCAN relaxation, 128 runs (161 atoms): 134 to 1,491 s each on 16 vCPUs (AMD EPYC, Intel Xeon).", "HSE06 single point, 4 runs (161 atoms): 350 to 534 s each on 16 vCPUs (AMD EPYC)."]}